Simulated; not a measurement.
{"formula": "LaRu4P12", "space_group": "Im-3", "property": "relaxed structure and ground state", "method": {"name": "HSEsol", "program": "dft", "in_general": "The crystal is relaxed with density functional theory in a plane-wave PAW code, using HSEsol, a hybrid of PBEsol with a quarter of exact exchange at short range, with spin. DFT starts from a learned potential's guess (PET-MAD or PET-OMat) where that lies near the starting structure, and from the starting structure too where the guess goes far. A few collinear magnetic orders are tried wherever a moment survives, and the relaxation keeps the starting symmetry unless such an order lowers it. All this is at 0 K, for perfectly ordered crystals, without zero-point energy, spin–orbit coupling, a Hubbard U or long-range dispersion forces. Here r²SCAN relaxes each crystal first and searches its magnetic orders. HSEsol then relaxes it again on a coarser k-mesh, and its energy is corrected to the usual mesh by the change that r²SCAN shows between the two. In HSE06, where we tested it, that leaves an error of about 2 meV per atom in an insulator, and up to 20 in a metal. Where both functionals give a crystal no moments and a gap of over 0.15 eV, and r²SCAN shows that the coarser mesh displaces its structure, that is corrected in the same way.", "caveats": ["HSEsol keeps HSE06's screening length, which HSE06's authors chose partly by its agreement with 13 solids' measured band gaps."]}, "notes": ["HSEsol began from r²SCAN's result, and ran on a coarser k-mesh. Its energy is corrected to the usual mesh by the change that r²SCAN shows between the two, which in a metal leaves it uncertain by 5 to 20 meV per atom."], "values": {"volume_Å3_per_atom": 14.99, "density_g_per_cm3": 5.96, "formation_energy_eV_per_atom": -0.906, "band_gap_eV": 0.0, "magnetic_order": "none"}, "structure": {"cell": {"a": 7.988}, "sites": [["La", "2a", 0, 0, 0], ["Ru", "8c", 0.25, 0.25, 0.25], ["P", "24g", 0, 0.1443, 0.3586]], "relaxed_in": "HSEsol", "starting_structure": "a calculated one from the Materials Project", "before_relaxation": {"space_group": "Im-3", "cell": {"a": 8.08}, "sites": [["La", "2a", 0, 0, 0], ["Ru", "8c", 0.25, 0.25, 0.25], ["P", "24g", 0, 0.1437, 0.3586]]}}, "notes_on_the_results": {"notes": ["Relaxed LaRu₄P₁₂: space group Im-3, 17 atoms in the primitive cell, 14.99 Å³ per atom, 5.96 g/cm³", "Neighbours: La has 12 P at 3.09 Å and 8 Ru at 3.46 Å. Ru has 6 P at 2.34 Å and 2 La at 3.46 Å [RuP₆ octahedron, angles 82 to 98°]. P has 2 P at 2.26 and 2.31 Å, 2 Ru at 2.34 Å and 1 La at 3.09 Å. The shortest Ru–Ru distance is 3.99 Å.", "Formation energy: −0.906 eV per atom, from double hcp La (space group P6_3/mmc), hcp Ru (space group P6_3/mmc) and black P (space group Cmce; measured enthalpies usually start from red P or else from white P, which lies higher).", "Magnetism: no moments. No lower state with moments came from a search in r²SCAN, or from a start with high spins in HSEsol.", "r²SCAN had relaxed the crystal to 15.54 Å³ per atom.", "Band gap (HSEsol): none, so it is a metal."]}, "run_times": {"this_calculation": ["r²SCAN single point, 6 runs (17 atoms): from 4 s (4×4×4 k-mesh) to 9 s (7×7×7 k-mesh) on 4 vCPUs (AMD EPYC), summing to 40 s.", "r²SCAN relaxation (17 atoms, 6×6×6 k-mesh, 4 steps): 9 s on 16 vCPUs (Intel Xeon).", "HSEsol single point, 3 runs (17 atoms, 4×4×4 k-mesh): from 58 s to 1.7 min (spin-polarised) on 16 vCPUs (AMD EPYC), summing to 3.8 min.", "HSEsol relaxation (17 atoms, 4×4×4 k-mesh, 5 steps): 2.6 min on 16 vCPUs (AMD EPYC).", "Together these used 1.8 vCPU-hours."]}}